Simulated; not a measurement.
{"formula": "BiVO4", "space_group": "I4_1/a", "property": "large polarons", "method": {"name": "r²SCAN, by Fröhlich's model and Feynman's solution of it, from the band masses, the Born charges and the vibrations at Γ", "program": "dft", "known_error": "In our tests on six simple semiconductors and halides, the electrons' coupling lay within 20% of the value that follows from measurements in five (listed by Devreese, arXiv:cond-mat/0004497) and was half of it in CuCl (whose measured phonon we took from memory), and holes, edges of d or f bands and compounds of Pb, Bi or Po weren't tested."}, "notes": ["Spin–orbit coupling is left out. Where the edge is made of the p, d or f levels of Bi, it can change a mass severalfold, and the other values change with the mass.", "Masses are in electron masses, at the polar phonons' energy from each band edge, and α is the Fröhlich coupling. The model leaves out short-range forces, which can trap a carrier whatever its α.", "Here k is in the reciprocal vectors of the cell that is given.", "The remaining notes are on the crystal's structure and ground state.", "With spin–orbit coupling a gap in r²SCAN is usually too narrow, so it needn't be nearer the real one than the gap without."], "values": {"electron_frohlich_coupling": 3.03, "electron_polaron_binding_meV": 158, "electron_polaron_mass_m_e": 2.8, "hole_frohlich_coupling": 2.92, "hole_polaron_binding_meV": 155, "hole_polaron_mass_m_e": 2.6, "mean_longitudinal_polar_phonon_meV": 51}, "structure": {"origin_choice": 2, "cell": {"a": 5.121, "c": 11.621}, "sites": [["Bi", "4a", 0, 0.25, 0.125], ["V", "4b", 0, 0.25, 0.625], ["O", "16f", 0.1391, 0.0011, 0.7037]], "relaxed_in": "r²SCAN", "starting_structure": "a calculated one from the Materials Project"}, "ground_state": {"method": "r²SCAN", "program": "dft", "energy_above_hull_meV_per_atom": 0, "magnetic_order": "none"}, "notes_on_the_results": {"notes": ["ε∞ is 6.46 and ε₀ is 74.7, and 1/ε∞ − 1/ε₀, as a mean over directions, is 0.142. The longitudinal polar modes that screen most lie between 26 and 110 meV. One mean stands for them only roughly.", "Electrons, at a point near k = (0.5, 0.09, 0): the conductivity mass is 1.2, and α uses ⟨√m⟩² = 1.5. Summed over the polar modes, α is 3.03, and with a mean phonon of 50 meV the length √(ħ/2mω) is 7.2 Å. The polaron is bound by 158 meV, and its mass is 2.8. With the band's anisotropy, the coupling is taken to add to the polaron's mass as α = 3.71 would in a round band. By direction and band, the masses run from about 0.62 to 6.4 or more, so one mass stands for them only roughly.", "Holes, at a point near k = (0.35, 0.32, 0): the conductivity mass is 1.2, and α uses ⟨√m⟩² = 1.4. Summed over the polar modes, α is 2.92, and with a mean phonon of 51 meV the length √(ħ/2mω) is 7.3 Å. The polaron is bound by 155 meV, and its mass is 2.6. With the band's anisotropy, the coupling is taken to add to the polaron's mass as α = 3.47 would in a round band. By direction and band, the masses run from about 0.62 to 3.3 or more, so one mass stands for them only roughly.", "The remaining notes are on the crystal's structure and ground state.", "The crystal's relaxation began in space group C2/c with 12 atoms in the primitive cell, and ended within 0.03 Å of the higher symmetry of space group I4_1/a.", "Without spin–orbit coupling, a wide gap in r²SCAN of an oxide of Bi is typically within about 10% of the measured edge of absorption."]}, "run_times": {"this_property": ["r²SCAN DFPT Γ-point phonons, permittivity and Born charges with their ground state (12 atoms, 128 k-points, 128-point k-mesh for the field's response in a reduced basis): 6.0 min on 16 vCPUs (AMD EPYC).", "r²SCAN single point with band energies, 2 runs (12 atoms, 75 k-points, bands at 197 k-points): 7 to 9 s each on 16 vCPUs.", "r²SCAN single point with band energies, 2 runs (12 atoms, 75 k-points, bands at 1 k-point): 4 s each on 4 vCPUs (AMD EPYC).", "Together these used 1.7 vCPU-hours."]}}